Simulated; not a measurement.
{"formula": "MnNb2O6", "space_group": "Pbcn", "property": "refractive index and optical absorption", "method": {"name": "r²SCAN+U by independent particles, moved to HSE06's gap, without excitons, local fields, phonons or spin–orbit coupling", "program": "dft", "known_error": "We have no test on magnets, and in our tests on 54 other crystals with direct gaps over 1.2 eV, it missed the refractive index measured below the gap by 3% on average."}, "notes": ["In a magnet one shift for all transitions is crude, and those within an ion's own shell, which colour many such crystals, are missing.", "The onsets share the error of HSE06's gap. In our tests on 44 magnetic insulators of 3d metals, HSE06 missed the measured gap, mostly an edge of absorption, by 0.7 eV on average, and was usually too wide.", "The remaining notes are on the crystal's structure and ground state.", "In our tests on oxides of divalent Mn or Ni, the gap in r²SCAN with a U was mostly too narrow, by up to 1.8 eV.", "r²SCAN+U can choose the wrong magnetic order, or give one to a crystal that really has none."], "caution": "Some of these results are doubtful; see the notes after them.", "structure": {"cell": {"a": 14.459, "b": 5.786, "c": 5.08}, "sites": [["Mn", "4c", 0, 0.1776, 0.25], ["Nb", "8d", 0.1621, 0.3181, 0.7584], ["O", "8d", 0.0817, 0.117, 0.9047], ["O", "8d", 0.0987, 0.4005, 0.4397], ["O", "8d", 0.2444, 0.3723, 0.0866]], "relaxed_in": "r²SCAN+U (U = 1.7 eV on Mn)", "starting_structure": "a measured one from the Crystallography Open Database"}, "values": {"refractive_index_at_long_wavelengths": 2.26, "electronic_permittivity": 5.1, "refractive_index_at_589_nm": 2.35, "refractive_index_at_589_nm_by_polarisation": {"along a": 2.4, "along b": 2.27, "along c": 2.37}, "birefringence_at_long_wavelengths": 0.1, "birefringence_at_589_nm": 0.121, "abbe_number": 18, "onset_of_direct_absorption_at_1_per_μm_eV": 3.69, "onset_above_band_gap_eV": 0.04, "onset_of_direct_absorption_at_10_per_μm_eV": 3.77, "direct_absorption_at_589_nm_per_μm": 0, "efficiency_of_an_ideal_solar_cell_0.5_μm_thick_by_direct_absorption_percent": 0.6}, "ground_state": {"method": "r²SCAN+U", "program": "dft", "energy_above_hull_meV_per_atom": 0, "magnetic_order": "antiferromagnetic"}, "notes_on_the_results": {"notes": ["Every transition is moved up by 0.90 eV, which makes the least direct gap 3.67 eV, as in HSE06. The band gap in HSE06 is 3.64 eV, and without phonons nothing is absorbed between the two.", "The transition across r²SCAN+U's least direct gap is weak: its Kane energy 2|p|²/m is 0.06 eV, as a mean over polarisations (0.00 along a, 0.13 along b and 0.05 along c). The first transition at that point whose mean Kane energy is 1 eV or more lies 1.54 eV higher. But absorption is strong just above that gap, so the transition across the least direct gap doesn't describe the edge.", "The polarisations' onsets lie close together: their spread, from where one reaches 1 per μm to where all do, is 0.03 eV.", "Up to 11 eV, the mean ε₂, smoothed, has peaks of 3.2 at 3.9 eV, 2.4 at 4.6 eV, 7.5 at 6.7 eV and 5.2 at 10.0 eV.", "The order of its spins splits polarisations that the given structure makes alike, so the spread of the onsets is unsure, and the birefringence may owe something to that order."]}, "run_times": {"this_property": ["HSE06 single point with band energies (72 atoms, 6 k-points, bands at 2 k-points, spin-polarised): 77 s on 32 vCPUs (AMD EPYC).", "r²SCAN+U single point with independent-particle optics (72 atoms, 48 k-points, 312 empty bands, spin-polarised): 93 min on 32 vCPUs (AMD EPYC).", "r²SCAN+U single point with independent-particle optics (72 atoms, 48 k-points, 1 k-point for the optics, 226 empty bands, spin-polarised): 5.2 min on 16 vCPUs (AMD EPYC).", "Together these used 52 vCPU-hours."]}}